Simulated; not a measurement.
{"fragment": "COOH", "formula": "CHO2", "covered_by": "N(CH3)2*, 5 in the cell, or 4.5 a nm²", "face": "Mo(110)", "about": "Part of a network of reactions for the thermal atomic layer deposition of Mo on itself. The slab was cut from the crystal at rev-vdW-DF2's lattice (a = 3.149 Å), and is 6.7 Å thick, with its lowest 50% of atoms held. In rev-vdW-DF2's tests of this slab with Cl, CO and an adatom, a finer k-mesh than the energies' moved an energy of adsorption by up to 0.03 eV (1.5%), a wider cell (where the site was the same) by 0.02 eV (0.8%), and more held layers by 0.02 eV (0.9%), where the percentages are of those energies' mean size. ", "method": "Plane-wave PAW DFT in our DFT code. rev-vdW-DF2 made the structures and vibrations, from starts that learned potentials proposed, and r²SCAN+rVV10, optB88-vdW and RPBE are single points on those structures. optB88-vdW is close kin to rev-vdW-DF2, so their agreement shows little. RPBE has no dispersion, so it binds large fragments too weakly, to the slab and to each other. A star marks what is adsorbed. Energies are electronic, with no zero-point energy unless they say so. PET-MAD ran with D3 dispersion. The slab is Mo64, with its lowest 32 atoms held, in a cell of 1.12 nm² by 25 Å, with a dipole correction. Its k-mesh is 2×2 shifted for structures and 3×3 for energies, which are extrapolated from a Gaussian smearing of 0.2 eV. Each energy had a search for lower electronic states. rev-vdW-DF2's also tested for a magnet, and the other methods have spin only where it found one. In a bond or a structure the slab's atoms are marked (s) and the layer's (l), and z is from the slab's highest atom under the layer alone. Atoms count as bonded within 1.22 times the sum of their covalent radii plus 0.1 Å, and hollows of different stacking aren't told apart. Wavenumbers are with the slab held still, so by the reduced mass the stretch of a bond to one of its atoms is too low, by up to about half where that atom is much the lighter. The layer is held still too, so the stretch of a heavy atom's bond to one of its light atoms can be several times too low. The layer's copies are spectators, and whatever the equation names is added to them. Every structure has that same count, which stay whole on the slab but are arranged anew, and its energy is taken against the layer alone, as its own search arranged it, which needn't be the lowest way. What is added can squeeze the spectators into the rest of a small cell, which can cost more than on a wide face at this coverage. Only a metal atom that is added, bare or in a complex, may bond to spectators, and not if one of its ligands is their like. Any other bond to one counts as another species, and so as another step. Whether such a layer would form, or last at a process's temperature, isn't tested here.", "the_layer_alone_in_rev-vdW-DF2": {"copies_by_their_bonds": {"N to 2 Mo": 3, "H to 1 Mo; N to 2 Mo": 2}}, "known_errors": ["Against 9 binding energies of H, O and small molecules on Ru, Rh and Ir, derived from measurements, the mean absolute error was 0.33 eV (29% of the mean size) in rev-vdW-DF2, 0.49 (43%) in r²SCAN+rVV10, 0.33 (29%) in optB88-vdW and 0.29 (25%) in RPBE. In rev-vdW-DF2, all of them were too strong. RPBE's error is mostly that of NH₃ and two alkanes, which it binds too weakly or not at all. In rev-vdW-DF2, 7 differences between them of over 0.2 eV (0.61 on average) were 25% off, and 100% had the right sign. So rev-vdW-DF2 missed our pass mark (0.2 eV and 25%, with differences under 50% off and 85% right in sign). Trends between faces are barely tested. No measured case had a halogen, a precursor or a large ligand, or was on Mo or a compound.", "That check is of clean faces. Among spectators only two values were checked, water's binding among O on Ru and CO's barrier to burning among O on Rh (with 0.44 of a layer, against the measured 0.5), and the mean absolute error was 0.18 eV (20% of the mean size) in rev-vdW-DF2, 0.33 (37%) in r²SCAN+rVV10, 0.18 (21%) in optB88-vdW and 0.27 (30%) in RPBE. These are too few for a pass.", "A lower arrangement may exist. A fragment that is no step's reactant has seldom had such a start.", "Of 161 random states and tops on covered faces, a search twice as long from another seed found one lower by over 0.1 eV for 29 (18%), by 1.12 eV at most, and only a higher one for 25. It found one for 1 of the 2 that had none.", "In 14 random cases with no spin in the narrower cells, VASP's r²SCAN+rVV10 gave the saddles' heights over their two ends within 0.008 eV of this program's on average (1.0% of their mean size), and 0.04 eV at worst."], "search": "The learned potential PET-MAD relaxed 72 starts, and then 32 changes to the lowest. Some were set aside, as it broke up (4 starts); it bonded to a spectator (3 starts). Another learned potential relaxed the lowest again. DFT relaxed 5 of the proposed structures.", "reaction": "2 H2O(g) + CH4(g) → COOH* + 3.5 H2(g)", "its_energy_eV": {"covered": {"rev-vdW-DF2": 1.01, "r²SCAN+rVV10": 1.08, "optB88-vdW": 0.88, "RPBE": 2.42, "range": "1.54 eV, 114% of their mean size (0.20 eV without RPBE)", "signs": "agree"}, "clean": {"rev-vdW-DF2": 0.56, "r²SCAN+rVV10": 0.6, "optB88-vdW": 0.51, "RPBE": 1.54}}, "rise_from_the_clean_face_eV": {"rev-vdW-DF2": 0.45, "r²SCAN+rVV10": 0.48, "optB88-vdW": 0.37, "RPBE": 0.88, "range": "0.51 eV, 94% of their mean size (0.11 eV without RPBE)", "signs": "agree"}, "in_rev-vdW-DF2": {"bonded": "O to 2 Mo; C to 2 Mo", "bonded_on_the_clean_face": "O to 3 Mo; C to 3 Mo", "bonds_to_the_slab_Å": {"O1–Mo(s)": [2.15, 2.21], "C2–Mo(s)": [2.13, 2.43]}, "own_bonds_Å": {"O1–C2": 1.34, "C2–O3": 1.37, "O3–H4": 0.98}, "bader_charge_e": -0.96, "bader_charges_e": {"O1": -1.14, "C2": 0.71, "O3": -1.08, "H4": 0.55}, "work_function_eV": {"the_layer_alone": 3.07, "with_it": 3.21}, "wavenumbers_cm-1": "121 170 222 293 364 473 537 669 1010 1091 1260 3576", "to_the_nearest_spectators_Å": ["H4–H(l) 1.69", "H4–H(l) 2.24", "O1–N(l) 2.85"], "structure_Å": "O1 0.00 0.00 1.44; C2 -0.32 -1.30 1.45; O3 -0.63 -1.65 2.74; H4 -0.90 -2.59 2.72; Mo(s) -1.28 0.10 -0.28; Mo(s) 1.56 0.00 -0.13; Mo(s) -0.27 -2.51 -0.30; H(l) -2.05 -3.81 2.93; H(l) 0.13 -4.56 2.93; N(l) 2.84 -0.15 1.63"}, "run_times": ["a search for a fragment's layers with the learned potential PET-MAD (136 atoms): 2,316 s on 16 vCPUs (AMD EPYC).", "anneals by molecular dynamics, and relaxations with a learned potential, and not DFT (109 atoms): 113 s on one shared H100.", "relaxations with a learned potential, and not DFT, 2 runs (109 to 113 atoms): 1 to 2 s each on one shared H100.", "rev-vdW-DF2 relaxation of a slab in our DFT code, 10 runs (109 to 113 atoms): 74 to 313 s each on 16 vCPUs (AMD EPYC, Intel Xeon).", "rev-vdW-DF2 single point on a slab in our DFT code, with a search for lower electronic states, 4 runs (109 to 113 atoms): 50 to 711 s each on 16 vCPUs (AMD EPYC, Intel Xeon).", "a search for a fragment's poses with the learned potential PET-MAD (68 atoms): 92 s on 16 vCPUs (AMD EPYC).", "a search for a fragment's poses among spectators with the learned potential PET-MAD (113 atoms): 1,345 s on 16 vCPUs (Intel Xeon).", "r²SCAN+rVV10 single point on a slab in our DFT code, with a search for lower electronic states, 2 runs (109 to 113 atoms): 133 to 223 s each on 16 vCPUs (AMD EPYC).", "optB88-vdW single point on a slab in our DFT code, with a search for lower electronic states, 2 runs (109 to 113 atoms): 53 to 156 s each on 16 vCPUs (AMD EPYC, Intel Xeon).", "RPBE single point on a slab in our DFT code, with a search for lower electronic states, 2 runs (109 to 113 atoms): 45 to 49 s each on 16 vCPUs (AMD EPYC).", "rev-vdW-DF2 force constants of an adsorbate by finite differences in our DFT code (113 atoms): 378 s on 16 vCPUs (AMD EPYC)."]}